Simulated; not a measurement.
{"formula": "Na2Nb3Cl9", "space_group": "C2/m", "property": "band gap", "method": {"name": "HSE06, without phonons or spin–orbit coupling, but for the values that name the coupling", "program": "dft", "known_error": "We have no test on such crystals, and in our tests on other compounds of early transition metals HSE06 was usually wider than the measured gap, mostly an edge of absorption, by 0.4 to 1.0 eV."}, "notes": ["HSE06's band edges were sought on its k-mesh, at points where the ground state's bands lie at or near their edges, and where its own levels pointed to a narrower gap. So a place that symmetry doesn't fix is usually taken from those bands, and is only rough.", "Coordinates of k are in the reciprocal axes of the conventional cell."], "structure": {"cell": {"a": 9.523, "b": 16.133, "c": 9.364, "beta": 113.38}, "sites": [["Na", "8j", 0.1158, 0.1608, 0.35], ["Nb", "4i", 0.3639, 0, 0.1266], ["Nb", "8j", 0.1361, 0.4101, 0.1442], ["Cl", "4g", 0, 0.287, 0], ["Cl", "4i", 0.1748, 0, 0.6606], ["Cl", "4i", 0.193, 0, 0.2867], ["Cl", "8j", 0.0032, 0.394, 0.3192], ["Cl", "8j", 0.1793, 0.1074, 0.9779], ["Cl", "8j", 0.1887, 0.2049, 0.6643]], "relaxed_in": "r²SCAN", "starting_structure": "a calculated one from the Materials Cloud three-dimensional crystals database, as copied in the data set Massive Atomic Diversity"}, "values": {"band_gap_eV": 1.46, "gap_type": "indirect, but nearly direct", "valence_top_at": "near k = (0.19, 0, 0.15)", "conduction_bottom_at": "Γ", "least_direct_gap_eV": 1.48, "least_direct_gap_at": "Γ", "band_gap_with_spin_orbit_eV": 1.45}, "ground_state": {"method": "r²SCAN", "program": "dft", "energy_above_hull_meV_per_atom": 4, "band_gap_eV": 1.11, "magnetic_order": "none"}, "notes_on_the_results": {"notes": ["At their nearest, the two edges' k-points lie 0.21 Å⁻¹ apart.", "The gap with spin–orbit coupling is HSE06's, less the 0.01 eV that the coupling takes from the gap in r²SCAN on this structure."]}, "run_times": {"this_property": ["HSE06 single point with band energies (28 atoms, 3×3×3 k-mesh, bands at 8 k-points): 58 s on 32 vCPUs (AMD EPYC).", "r²SCAN+SOC single point with band energies (28 atoms, 20 k-points, with a search for the band edges over many further k-points): 40 s on 16 vCPUs (AMD EPYC).", "Together these used 42 vCPU-minutes.", "Of these, the runs added for a study of the band edges with spin–orbit coupling (methods run: r²SCAN+SOC) used 11 vCPU-minutes.", "A calculation may also rest on runs that weren't added for it."]}}